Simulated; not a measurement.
{"formula": "Ti4PdIn5", "space_group": "P4/mmm", "property": "magnetic ground state among collinear orders", "method": {"name": "r²SCAN", "program": "dft", "known_error": "On metals with no moment on V to Ni or in an f shell in our tests, it told rightly whether a magnet has a net moment or is an antiferromagnet in 4 of 7, gave moments to 7 of 18 that have no magnetic order, and made weak magnets' moments several times too large. Its competing phases and elements may have used any of our builds. Put on one zero, their energies agreed within 0.13 meV per atom in nine of ten, but about one magnetic run in fifty ended in another state."}, "notes": ["The moments are spins alone, and a site's is that within a sphere whose radius is about 0.4 of its atom's shortest bond.", "A label such as Ti1 counts that element's sites, in the structure's order.", "r²SCAN can give a metal moments that are too large, or that the real one lacks, and can choose the wrong order."], "caution": "Some of these results are doubtful; see the notes after them.", "values": {"magnetic_order": "antiferromagnetic", "kind_of_order_is_decided_in_this_method": true, "net_moment_μB_per_formula_unit": 0.0, "site_moments_μB": {"Ti1": [0.7, -0.7], "Ti2": [0.82, -0.82]}, "list_of_orders": [{"order": "the ground state's order (spins opposed in all of the Ti1–Ti1 pairs at 3.03 Å, all of the Ti2–Ti2 pairs at 3.03 Å, all of the Ti1–Ti2 pairs at 4.26 Å, none of the Ti2–Ti2 pairs at 4.28 Å, all at 4.31 Å and all of the Ti1–Ti1 pairs at 7.80 Å)", "energy_meV_per_magnetic_atom": -11.5}, {"order": "spins opposed in half of the Ti2–Ti2 pairs at 3.03 Å, all at 4.28 Å and none at 4.31 Å (1.0 μB on only half of the Ti)", "energy_meV_per_magnetic_atom": -9.7}, {"order": "spins opposed in half of the Ti2–Ti2 pairs at 3.03 Å, all at 4.28 Å and none at 4.31 Å (1.1 μB on only half of the Ti)", "energy_meV_per_magnetic_atom": -7.8}, {"order": "parallel spins", "energy_meV_per_magnetic_atom": 0}]}, "structure": {"cell": {"a": 3.024, "c": 20.612}, "sites": [["Ti", "2g", 0, 0, 0.19], ["Ti", "2g", 0, 0, 0.3965], ["Pd", "1a", 0, 0, 0], ["In", "1d", 0.5, 0.5, 0.5], ["In", "2h", 0.5, 0.5, 0.0897], ["In", "2h", 0.5, 0.5, 0.2935]], "relaxed_in": "r²SCAN", "starting_structure": "a calculated one from the Alexandria database"}, "ground_state": {"method": "r²SCAN", "program": "dft", "energy_above_hull_meV_per_atom": 22}, "notes_on_the_results": {"notes": ["By their coarse meshes of k-points, the list's energies can be several meV off.", "Spins are opposed in all of the Ti1–Ti1 pairs at 3.02 Å and in all of the Ti2–Ti2 pairs at 3.02 Å.", "This is the lowest state found from 13 collinear starts. The list's distances and energies, per Ti, are from rougher runs with fewer k-points, on the structure relaxed from parallel spins. With the two compared states relaxed and with the full k-points, this state lies 12.4 meV per Ti below parallel spins. The list leaves out further states, from −7.3 up."]}}